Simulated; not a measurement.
{"formula": "Ba3LaIrO6", "space_group": "R-3c", "property": "spin–orbit splittings at the band edges", "method": {"name": "r²SCAN with spin–orbit coupling", "program": "dft", "known_error": "In our tests on 11 semiconductors with no atom heavier than tellurium, r²SCAN's split-off energies were typically 5% under the measured ones (in Carrier and Wei, arXiv:cond-mat/0403409), while its gaps are usually too narrow, and its spin splittings have had only one test against measurement (Sakano et al., arXiv:1205.3005)."}, "notes": ["The bands, and so the gap, were made self-consistent with spin–orbit coupling, with no atom moved.", "The crystal has an inversion, which with time reversal keeps every level twofold, so no band's spins are split.", "Coordinates of k are in the reciprocal axes of the conventional cell.", "The remaining notes are on the crystal's structure and ground state.", "In our tests on compounds of Rh, Ir, Pd, Pt or Au with oxygen or a halogen, the gap in r²SCAN was typically 30 to 50% narrower than HSE06's, which may itself be too wide.", "With spin–orbit coupling a gap in r²SCAN is usually too narrow, so it needn't be nearer the real one than the gap without."], "structure": {"cell": {"a": 10.361, "c": 11.956}, "sites": [["Ba", "18e", 0.3687, 0, 0.25], ["La", "6a", 0, 0, 0.25], ["Ir", "6b", 0, 0, 0], ["O", "36f", 0.0203, 0.174, 0.3932]], "relaxed_in": "r²SCAN", "starting_structure": "a guess, made by putting other elements into another crystal's structure, and relaxing or resizing it with learned potentials"}, "values": {"r²SCAN_gap_without_the_coupling_eV": 1.88, "r²SCAN_gap_with_the_coupling_eV": 1.75, "valence_top_at": "near k = (0.48, 0.52, 0.02)", "conduction_bottom_at": "Γ", "valence_spin_splitting_meV": 0, "valence_spin_splitting_coefficient_α_eV_Å": 0, "conduction_spin_splitting_meV": 0, "conduction_spin_splitting_coefficient_α_eV_Å": 0}, "ground_state": {"method": "r²SCAN", "program": "dft", "energy_above_hull_meV_per_atom": 0, "magnetic_order": "none"}, "notes_on_the_results": {"notes": ["Without the coupling, the valence edge at the zone-boundary point k = (0.5, 0.5, 0) has three levels within 269 meV. With it, the second pair of levels there lies 138 meV lower than the first, and the third 500 meV lower. The closest fit to one threefold level has a split-off energy of 390 meV. That doesn't count as a value, since without the coupling another level lies only 66 meV beyond them, and may be among those pairs.", "Without the coupling, the conduction edge isn't a threefold level that lies clear of the other bands, so it gets no split-off energy."]}, "run_times": {"this_property": ["r²SCAN+SOC single point with band energies (22 atoms, 32 k-points, with a search for the band edges): 11 min on 16 vCPUs (AMD EPYC)."]}}